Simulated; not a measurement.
{"material": "amorphous SiO₂/largely crystalline HfO₂ with an oxide layer of 50% Li and 50% Ta", "family": "dipole layers between amorphous silica and largely crystalline hafnia", "design": {"dopant": "Li", "codopant": "Ta", "share": 50}, "added_cations_1e14_per_cm2": {"Li": 3.63, "Ta": 3.63}, "method": "Learned potentials made this structure. NEP89 quenched the two films, and PET-MAD relaxed them, and then, with every mass set to 25 u, melted the middle of the stack at 5000 K, held it at 3200 K for 4.5 ps, cooled it to 1400 K in 9 ps and then to 100 K, and relaxed it. r²SCAN at 500 eV (PAW, Γ point, dipole correction) then relaxed it for up to 12 steps, towards 0.12 eV/Å. Atoms tagged 0 stayed where the potentials put them, and those tagged 2 moved as one body. The undoped stacks' and crystalline oxides' values were calculated beforehand in the DFT code, with the same PAW files. A threshold shift is the vacuum step of a blank, which is the same stack with a layer of HfO₂, less this stack's.", "check_against_measurements": "This method missed its check: for six elements, differences between mean shifts were 0.32 V off, where 0.25 was allowed and predicting no change gives 0.44. That supports a large change's direction, and not its size. The other quantities are unchecked. No measured shift was compared for Li.", "limits": "There is no silicon channel, gate metal or fixed charge, and the layer was put at the interface by hand. The potentials have no explicit long-range electrostatics. PET-MAD's energies favour large dipoles more than r²SCAN's do, so it probably exaggerates differences between layers. The slab's free faces can set its gap. The melt's height is fixed by an assumed volume for each oxide, which the added thickness mostly repeats.", "note": "This is one small glass. Its step scatters from glass to glass by 0.6 to 1.2 V, depending on the layer, so only the mean of many is a prediction. A state's shares are as the DFT code divides it among the atoms, and another division would give other shares.", "zero_of_the_shifts": "The blank only adds HfO₂ to HfO₂, which should shift nothing, yet its vacuum step lies 0.26 ± 0.05 V from that of the stack with no layer, for an unknown cause. So the zero of these shifts is unsure by about that much, and those from the blank were mostly more negative than the measured ones.", "threshold_shift_of_all_cells_V": {"mean": -0.584, "standard_error": 0.069, "cells": 128, "mean_from_the_stack_with_no_layer": -0.319}, "r2SCAN": {"vacuum_step_hafnia_less_silica_eV": -1.333, "slab_gap_eV": 4.214, "highest_filled_state_shares": {"O": 0.95, "Si": 0.05, "Hf": 0.0, "Li": 0.0, "Ta": 0.0}, "lowest_empty_state_shares": {"O": 0.37, "Si": 0.01, "Hf": 0.21, "Li": 0.01, "Ta": 0.41}, "threshold_shift_V": -0.284, "largest_force_left_eV_per_angstrom": 0.068, "dopants": {"Li": {"effective_coordination_number": 3.35, "oxygen_bond_angstrom": 1.96, "share_of_its_oxygens_on_Si": 0.27, "share_of_its_oxygens_on_Hf": 0.55}, "Ta": {"effective_coordination_number": 4.24, "oxygen_bond_angstrom": 1.884, "share_of_its_oxygens_on_Si": 0.39, "share_of_its_oxygens_on_Hf": 0.44}}, "Si_O_Si_bridges": 43, "oxygens_on_one_Si": 11, "O_O_bonds": 0}, "structure_from_the_learned_potentials": {"cell_angstrom": [10.5, 10.5, 28.0], "elements": "O O O O Si O Si O O O O O Si O O Si Si Si O Si Si O O O Si O Si O O Si O O O Si O O O O O Si Si O O Si O O O O O Si Si O O O O O O Si Si O Si O O O Si Si O O Si O O Si O O Hf Hf O O O O O O O O O Hf Hf O Hf O Hf Hf Hf Hf O O Hf O Hf O O O O O O O O Hf Hf O Hf Hf Hf O O O Hf O O O O O O Hf O Hf O O O O O O Hf Hf O O O Hf O O O O Hf Hf Li O Ta O O O O O Li O Li O O Li Ta Ta Ta O O O", "tags": "10110000110111101011100100001110110111110001000101110100000011100101001011211212112221121211122221221211121222221122222121121111121221211112221211111111111111111111", "positions_angstrom": [[4.503, 7.495, 10.297], [8.443, 6.073, 7.543], [2.306, 7.16, 17.227], [5.354, 9.895, 11.523], [9.724, 2.888, 8.024], [2.887, 0.908, 7.729], [4.263, 3.494, 6.697], [10.034, 6.24, 5.533], [0.684, 9.67, 9.782], [1.409, 0.256, 11.989], [4.219, 4.968, 6.03], [10.051, 6.755, 9.796], [3.51, 1.799, 8.935], [3.699, 5.027, 10.372], [1.928, 6.858, 9.936], [7.697, 0.242, 5.554], [7.848, 5.984, 14.324], [8.454, 5.959, 5.91], [6.964, 1.539, 10.907], [3.212, 4.791, 11.945], [4.015, 9.284, 14.059], [3.634, 6.554, 7.892], [2.22, 6.694, 5.727], [8.809, 3.047, 11.763], [1.938, 1.7, 6.642], [7.77, 4.581, 5.32], [6.352, 8.117, 5.814], [4.83, 7.526, 5.67], [8.08, 5.135, 10.174], [5.947, 0.401, 10.4], [6.31, 6.05, 14.92], [3.028, 2.708, 5.941], [8.91, 8.837, 8.715], [9.138, 5.686, 8.999], [8.655, 2.882, 6.837], [9.173, 1.974, 9.305], [4.454, 4.852, 12.992], [3.661, 8.396, 12.725], [2.275, 1.603, 10.005], [8.573, 1.736, 10.801], [7.491, 9.409, 8.197], [9.236, 10.458, 5.111], [0.541, 7.594, 7.628], [1.888, 0.085, 10.428], [6.641, 9.567, 5.082], [3.904, 3.24, 8.289], [10.012, 4.357, 8.659], [6.699, 9.858, 9.475], [6.643, 8.289, 7.397], [3.443, 6.454, 9.554], [8.768, 4.7, 11.593], [3.138, 9.614, 10.342], [7.672, 0.173, 7.188], [8.084, 7.585, 14.174], [0.144, 10.117, 7.395], [0.609, 8.67, 5.227], [5.844, 3.1, 6.526], [0.024, 8.908, 8.476], [0.727, 7.261, 6.028], [7.322, 1.73, 5.002], [0.762, 6.467, 11.106], [2.015, 5.844, 12.181], [0.342, 7.86, 11.956], [1.306, 0.767, 5.47], [0.179, 10.134, 5.765], [4.193, 8.774, 11.233], [0.671, 2.4, 7.443], [10.265, 5.234, 11.706], [3.73, 6.478, 6.294], [7.495, 7.1, 5.268], [4.829, 1.204, 9.588], [7.357, 3.101, 5.908], [5.095, 4.016, 17.196], [4.904, 9.021, 19.332], [7.413, 7.261, 22.57], [0.898, 3.865, 18.857], [9.155, 0.388, 11.506], [8.561, 2.011, 22.998], [2.638, 3.397, 17.918], [8.887, 3.762, 21.185], [0.109, 10.369, 17.181], [4.801, 7.042, 17.476], [3.311, 5.508, 22.995], [0.913, 3.758, 20.992], [0.874, 9.01, 22.95], [1.152, 0.159, 18.814], [8.985, 5.588, 17.436], [8.562, 9.009, 22.998], [6.241, 3.989, 18.9], [6.162, 3.763, 20.985], [3.648, 8.77, 17.456], [4.003, 2.128, 17.204], [1.028, 7.262, 18.86], [7.413, 3.761, 22.571], [3.317, 9.015, 22.994], [6.121, 9.012, 22.939], [4.753, 9.013, 21.465], [3.76, 2.642, 15.149], [10.005, 9.012, 21.476], [3.316, 2.012, 22.994], [10.044, 7.362, 17.451], [3.632, 3.761, 21.177], [8.142, 9.756, 15.796], [3.532, 0.302, 13.717], [10.474, 4.242, 17.153], [3.637, 7.262, 21.185], [3.009, 0.446, 17.668], [4.752, 2.013, 21.464], [7.416, 0.26, 22.571], [0.872, 2.013, 22.953], [10.004, 2.012, 21.477], [2.166, 3.76, 22.575], [6.217, 0.107, 18.66], [7.525, 9.022, 19.087], [8.885, 7.264, 21.18], [6.116, 5.512, 22.942], [2.166, 7.261, 22.575], [6.163, 7.26, 20.983], [0.915, 7.264, 20.991], [2.129, 5.55, 19.153], [3.636, 0.264, 21.178], [10.109, 5.518, 19.337], [2.698, 3.22, 12.326], [2.171, 0.261, 22.576], [3.406, 5.342, 15.652], [6.301, 7.396, 18.791], [7.992, 0.754, 17.914], [0.251, 1.977, 19.274], [5.191, 2.038, 19.175], [0.868, 5.516, 22.943], [4.915, 5.449, 19.371], [8.559, 5.514, 22.994], [4.75, 5.511, 21.467], [3.517, 5.461, 17.672], [6.12, 2.014, 22.938], [7.591, 7.426, 17.029], [2.258, 8.913, 18.994], [5.007, 4.516, 14.856], [10.259, 9.1, 19.373], [8.889, 0.261, 21.185], [0.915, 0.26, 20.995], [6.164, 0.26, 20.985], [9.022, 9.209, 17.669], [10.0, 5.514, 21.47], [10.322, 0.591, 15.391], [5.729, 9.282, 17.036], [10.38, 9.641, 12.323], [7.912, 5.112, 12.931], [8.983, 2.007, 15.282], [10.296, 9.778, 14.054], [6.578, 3.1, 15.02], [5.617, 9.201, 14.291], [10.402, 3.354, 15.497], [8.823, 5.293, 15.398], [8.05, 2.967, 13.76], [5.786, 1.262, 16.814], [7.432, 5.66, 18.862], [2.448, 6.947, 15.272], [2.658, 1.974, 13.76], [7.543, 2.11, 16.396], [6.907, 8.478, 15.485], [1.093, 1.999, 14.603], [7.814, 3.531, 17.606], [3.29, 8.751, 15.391]]}, "structure_after_r2SCAN": {"cell_angstrom": [10.5, 10.5, 28.0], "elements": "O O O O Si O Si O O O O O Si O O Si Si Si O Si Si O O O Si O Si O O Si O O O Si O O O O O Si Si O O Si O O O O O Si Si O O O O O O Si Si O Si O O O Si Si O O Si O O Si O O Hf Hf O O O O O O O O O Hf Hf O Hf O Hf Hf Hf Hf O O Hf O Hf O O O O O O O O Hf Hf O Hf Hf Hf O O O Hf O O O O O O Hf O Hf O O O O O O Hf Hf O O O Hf O O O O Hf Hf Li O Ta O O O O O Li O Li O O Li Ta Ta Ta O O O", "tags": "10110000110111101011100100001110110111110001000101110100000011100101001011211212112221121211122221221211121222221122222121121111121221211112221211111111111111111111", "positions_angstrom": [[4.479, 7.544, 10.267], [8.443, 6.073, 7.543], [2.234, 7.466, 17.02], [5.316, 9.931, 11.472], [9.724, 2.888, 8.024], [2.887, 0.908, 7.729], [4.263, 3.494, 6.697], [10.034, 6.24, 5.533], [0.633, 9.697, 9.786], [1.382, 0.28, 11.962], [4.219, 4.968, 6.03], [10.044, 6.786, 9.763], [3.493, 1.81, 8.931], [3.632, 5.08, 10.274], [1.906, 6.97, 9.913], [7.697, 0.242, 5.554], [7.778, 6.251, 14.126], [8.454, 5.959, 5.91], [6.943, 1.582, 10.888], [3.173, 4.888, 11.842], [3.93, 9.514, 13.888], [3.634, 6.554, 7.892], [2.22, 6.694, 5.727], [8.749, 3.14, 11.728], [1.938, 1.7, 6.642], [7.77, 4.581, 5.32], [6.352, 8.117, 5.814], [4.83, 7.526, 5.67], [8.055, 5.186, 10.107], [5.943, 0.434, 10.374], [6.248, 6.317, 14.728], [3.028, 2.708, 5.941], [8.906, 8.83, 8.697], [9.147, 5.699, 8.972], [8.655, 2.882, 6.837], [9.168, 1.991, 9.308], [4.447, 4.967, 12.831], [3.528, 8.542, 12.633], [2.244, 1.64, 9.983], [8.55, 1.797, 10.801], [7.491, 9.409, 8.197], [9.236, 10.458, 5.111], [0.541, 7.594, 7.628], [1.844, 0.121, 10.4], [6.641, 9.567, 5.082], [3.904, 3.24, 8.289], [10.012, 4.357, 8.659], [6.712, 9.883, 9.473], [6.643, 8.289, 7.397], [3.406, 6.524, 9.522], [8.738, 4.787, 11.529], [3.107, 9.673, 10.231], [7.672, 0.173, 7.188], [8.008, 7.852, 13.929], [0.144, 10.117, 7.395], [0.609, 8.67, 5.227], [5.844, 3.1, 6.526], [0.024, 8.908, 8.476], [0.727, 7.261, 6.028], [7.322, 1.73, 5.002], [0.734, 6.54, 11.078], [1.993, 5.941, 12.131], [0.293, 7.908, 11.938], [1.306, 0.767, 5.47], [0.179, 10.134, 5.765], [4.138, 8.844, 11.154], [0.671, 2.4, 7.443], [10.249, 5.278, 11.661], [3.73, 6.478, 6.294], [7.495, 7.1, 5.268], [4.823, 1.227, 9.564], [7.357, 3.101, 5.908], [5.032, 4.33, 16.975], [4.836, 9.346, 19.104], [7.343, 7.591, 22.336], [0.839, 4.178, 18.626], [9.135, 0.475, 11.537], [8.491, 2.342, 22.764], [2.579, 3.713, 17.707], [8.817, 4.093, 20.951], [0.04, 10.692, 16.962], [4.727, 7.356, 17.253], [3.24, 5.838, 22.762], [0.843, 4.089, 20.759], [0.804, 9.341, 22.717], [1.081, 0.485, 18.585], [8.928, 5.897, 17.229], [8.492, 9.34, 22.765], [6.178, 4.314, 18.675], [6.091, 4.093, 20.752], [3.569, 9.079, 17.257], [3.944, 2.425, 17.031], [0.959, 7.579, 18.635], [7.343, 4.091, 22.338], [3.246, 9.345, 22.761], [6.05, 9.343, 22.706], [4.682, 9.344, 21.231], [3.685, 2.906, 14.986], [9.934, 9.342, 21.242], [3.246, 2.342, 22.76], [9.978, 7.677, 17.222], [3.562, 4.091, 20.944], [8.058, 10.068, 15.559], [3.549, 0.545, 13.512], [10.423, 4.552, 16.925], [3.567, 7.592, 20.951], [2.934, 0.759, 17.469], [4.682, 2.343, 21.231], [7.346, 0.59, 22.338], [0.802, 2.343, 22.719], [9.934, 2.342, 21.243], [2.096, 4.09, 22.341], [6.157, 0.414, 18.452], [7.466, 9.323, 18.861], [8.815, 7.595, 20.946], [6.046, 5.842, 22.708], [2.096, 7.591, 22.342], [6.093, 7.59, 20.75], [0.845, 7.594, 20.758], [2.058, 5.87, 18.944], [3.566, 0.594, 20.944], [10.039, 5.836, 19.103], [2.63, 3.344, 12.165], [2.1, 0.591, 22.343], [3.343, 5.648, 15.439], [6.227, 7.715, 18.56], [7.935, 1.047, 17.713], [0.178, 2.299, 19.048], [5.113, 2.365, 18.963], [0.798, 5.846, 22.71], [4.848, 5.768, 19.14], [8.488, 5.844, 22.761], [4.68, 5.841, 21.233], [3.441, 5.773, 17.457], [6.05, 2.344, 22.705], [7.527, 7.722, 16.807], [2.182, 9.226, 18.785], [4.96, 4.772, 14.712], [10.186, 9.429, 19.138], [8.819, 0.591, 20.952], [0.844, 0.59, 20.762], [6.094, 0.591, 20.752], [8.964, 9.513, 17.445], [9.93, 5.845, 21.237], [10.255, 0.863, 15.174], [5.681, 9.569, 16.832], [10.34, 9.688, 12.322], [7.84, 5.292, 12.794], [8.916, 2.284, 15.065], [10.349, 9.847, 14.051], [6.504, 3.346, 14.842], [5.524, 9.395, 14.104], [10.337, 3.624, 15.276], [8.765, 5.603, 15.212], [7.927, 3.159, 13.591], [5.721, 1.55, 16.632], [7.36, 5.975, 18.626], [2.347, 7.239, 15.084], [2.601, 2.165, 13.631], [7.497, 2.378, 16.209], [6.849, 8.752, 15.28], [1.034, 2.181, 14.467], [7.751, 3.818, 17.399], [3.174, 9.068, 15.225]]}, "run_times": ["melt and quench of 2 cells with the learned potential PET-MAD, 64 runs (164 atoms): 1,994 to 6,087 s each on 4 vCPUs (AMD EPYC, Intel Xeon).", "r²SCAN relaxation, 128 runs (164 atoms): 133 to 857 s each on 16 vCPUs (AMD EPYC, Intel Xeon).", "HSE06 single point, 4 runs (164 atoms): 592 to 781 s each on 16 vCPUs (AMD EPYC, Intel Xeon)."]}